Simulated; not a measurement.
{"molecule": "TaCl4(OAc)", "what": "How (acetato)tetrachlorotantalum ionises, takes up an electron and breaks into ions, in the gas", "formula": "C2H3Cl4O2Ta", "ligands": {"OAc": "acetato"}, "about": "Each species is calculated as one molecule in vacuum, in its lowest form found. Molecules are chosen to fill series, and some have never been made.", "series": ["The ions of TaCl4X, in the gas", "Ions by the loss of Cl from TaCl4X, in the gas", "Ions by the loss of X from TaCl4X, in the gas"], "method": {"program": "PySCF 2.15.1, with density fitting. Our own code converges most of its orbitals, by direct minimisation, moves the atoms, and does some of its sums in a faster order.", "structures": "Relaxed in ωB97X-D3(BJ) and def2-TZVP (def2-SVP on C and H past 12 atoms), with core potentials beyond Kr, and with diffuse s and p functions for an anion. Differences of its forces gave the harmonic vibrations. Hirshfeld's charges and spins rest on spherical, spin-restricted Hartree–Fock atoms in their ground configurations, with fractional fillings.", "search": "A neutral's shapes, conformers and spins were searched with the learned potential OrbMol-v2, and then with DFT. Each ion was relaxed in its likely spins, first in def2-SVP, from the neutral's structure, from forms that the potential proposed and, with up to 8 atoms, from stretched and bent ones. It's the lowest form that any start reached, even if its bonds changed. Other isomers weren't searched for, and may lie lower.", "energies": "Differences of single points on those structures, with all electrons and scalar relativity (X2C), in x2c-TZVPPall with diffuse s, p and d functions (on H, x2c-TZVPall with a diffuse s). Each electronic state is the lowest found in ωB97X-D3(BJ), and the other methods start from it. Open shells are unrestricted, and so is a singlet where that was found to lower it. The main method is ωB97M-V, whose VV10 term is added after convergence, and B2GP-PLYP is a double hybrid. Each species has the spin that is lowest in ωB97M-V, unless all three other functionals put another lower. PBE0, and r²SCAN more so, tend to spread a hole or an extra electron too widely, which makes such ions too stable. An anion counts only if it holds its electron, in ωB97M-V and at its own structure, since the energy of one that doesn't depends on the basis.", "shared_terms": "Every method's value includes the same spin–orbit shift, from two-component X2C with Boettger's screening, in a split-valence basis, with 30% exact and 70% non-collinear Slater exchange, whose spin part is scaled where a transition metal's spin would otherwise change. In tests that scaling itself lowered a state by up to 0.14 eV (2% of an ionisation energy), and which states had it isn't recorded. The shift can also miss much of a degenerate level's lowering, which matters most in small radicals of heavy metals. Adiabatic values and thresholds are for 0 K, with the same unscaled zero-point energies. Vertical ones have none. An affinity is positive where the anion lies below the neutral.", "neutrals_whose_search_was_refined_in_PBE0-D3(BJ)_in_dft": ["TaCl4(OAc)", "TaCl4", "OAc"]}, "checks_against_measurements": ["On 24 measured vertical ionisation energies of transition metals' compounds (d⁰ and d¹⁰ halides and oxides, metallocenes and two carbonyls), ωB97M-V is off by a mean of 0.22 eV (2.3%), which passes the limit of 5% that was set beforehand, as do its trends. It had no case like this one, so this counts as unchecked.", "On 23 measured adiabatic ionisation energies of transition metals' compounds (small oxides, carbonyls, Cp compounds and three monofluorides), ωB97M-V is off by a mean of 0.22 eV (2.9%), which passes the limit of 5% that was set beforehand, as do its trends. It had no case like this one, so this counts as unchecked.", "On 36 measured adiabatic electron affinities of transition metals' compounds (mostly oxides and carbonyls, with only two halides), ωB97M-V is off by a mean of 0.20 eV (9.8%), which passes the limit of 12% that was set beforehand, as do its trends. It had no case like this one, so this counts as unchecked.", "On 14 measured vertical detachment energies (two thirds of them of metal halides' closed-shell anions), ωB97M-V is off by a mean of 0.13 eV (2.7%), but that is too few to judge. It gave no value for 1 more. Its mean signed error is -2.0%, and its largest is 0.22 eV. Its differences between related molecules are 17% off, and 5 of the 5 that are clearly not zero have the right sign. The other methods' mean errors are PBE0-D3(BJ) 11.1% on 14, r²SCAN-D4 15.0% on 14, B2GP-PLYP-D3(BJ) 5.4% on 14, CCSD(T) 1.2% on 14.", "On 16 measured thresholds of dissociative ionisation (of halomethanes, three hydrides and three carbonyls), ωB97M-V is off by a mean of 0.25 eV (2.1%), which passes the limit of 3% that was set beforehand, as do its trends. It had no case like this one, so this counts as unchecked.", "Vertical affinities and the other thresholds have no check of their own."], "check_of_the_search": "120 of these molecules, of up to 25 atoms, were drawn at random and calculated again from other starts, with twice the search. Of 63 main-group ones, 59 kept their ionisation energies and adiabatic affinity within 0.05 eV (about 0.5% of an ionisation energy), and in 1 a value changed by over 0.2 eV or only one search found the ion. Of 57 with a transition metal, 54 kept their ionisation energies and adiabatic affinity within 0.05 eV (about 0.5% of an ionisation energy), and in none a value changed by over 0.2 eV or only one search found the ion.", "check_in_a_second_code": "Psi4 1.11 repeated ωB97M-V's single points for 56 small molecules drawn at random, from its own first guess and with no search for the electronic state. Of 99 adiabatic ionisation energies and affinities, 88 agree within 0.02 eV (about 0.2% of an ionisation energy, or 1% of an affinity), and 9 differ by over 0.1 eV. In 8 of those Psi4's total energies are the higher, as they would be if it stopped in a higher state. The median difference is 0.3 meV. ", "doubts": ["Some of these results are doubtful; see the notes after them."], "ionisation": {"vertical_ionisation_energy": {"eV": {"ωB97M-V": 11.12, "PBE0-D3(BJ)": 10.61, "r²SCAN-D4": 10.27, "B2GP-PLYP-D3(BJ)": 11.07}, "agreement": "They agree on its sign, and span 0.85 eV (8% of ωB97M-V's).", "of_which_eV": {"spin–orbit": 0.0}}, "adiabatic_ionisation_energy": {"eV": {"ωB97M-V": 9.99, "PBE0-D3(BJ)": 9.82, "r²SCAN-D4": 9.78, "B2GP-PLYP-D3(BJ)": 9.97}, "agreement": "They agree on its sign, and span 0.21 eV (2% of ωB97M-V's).", "of_which_eV": {"zero-point": -0.01, "spin–orbit": -0.02}}, "the_ion's_relaxation_from_the_neutral's_structure_in_ωB97M-V_eV": -1.1, "the_orbital_that_is_emptied_in_ωB97M-V": {"percent_on": {"Cl 3p": 92, "O 2p": 7}, "rms_radius_Å": 2.2, "without_that_electron_it_is_a": "doublet"}}, "attachment": {"vertical_electron_affinity": {"eV": {"ωB97M-V": 2.19, "PBE0-D3(BJ)": 2.03, "r²SCAN-D4": 1.9, "B2GP-PLYP-D3(BJ)": 1.95}, "agreement": "They agree on its sign, and span 0.29 eV (13% of ωB97M-V's).", "of_which_eV": {"spin–orbit": 0.07}}, "adiabatic_electron_affinity": {"eV": {"ωB97M-V": 2.48, "PBE0-D3(BJ)": 2.27, "r²SCAN-D4": 2.14, "B2GP-PLYP-D3(BJ)": 2.22}, "agreement": "They agree on its sign, and span 0.34 eV (14% of ωB97M-V's).", "of_which_eV": {"zero-point": 0.03, "spin–orbit": 0.05}}, "anion's_vertical_detachment_energy": {"eV": {"ωB97M-V": 2.79, "PBE0-D3(BJ)": 2.57, "r²SCAN-D4": 2.41, "B2GP-PLYP-D3(BJ)": 2.5}, "agreement": "They agree on its sign, and span 0.38 eV (14% of ωB97M-V's).", "of_which_eV": {"spin–orbit": 0.06}}, "the_ion's_relaxation_from_the_neutral's_structure_in_ωB97M-V_eV": -0.29, "the_extra_electron's_orbital_in_the_relaxed_anion_in_ωB97M-V": {"percent_on": {"Ta 5d": 70, "Cl 3p": 20, "C 2p": 4, "beyond the free atoms' filled and partly filled shells": 6}, "rms_radius_Å": 1.7, "without_that_electron_it_is_a": "singlet"}}, "breaking": {"a_threshold_is": "The least energy that an electron has to bring, for two parts at rest in their lowest forms. An ion can appear later than that, since no barrier or rate of breaking is calculated, and attachment happens only at the molecule's resonances, which aren't calculated either. A negative threshold means that the step gives out energy. To break a bond into neutrals or an ion pair, an electron usually has to excite the molecule first, which can take several eV more than the energy given. Only the breaks that are listed were calculated, and another, such as one within a ligand or the loss of H2 or HX, may need less.", "breaks": [{"parts": [{"species": "TaCl3(OAc)", "name": "(acetato)trichlorotantalum", "spins": {"TaCl3(OAc)": "doublet", "TaCl3(OAc)⁺": "singlet", "TaCl3(OAc)⁻": "triplet"}, "in_ωB97M-V_eV": {"adiabatic ionisation energy": 6.82, "adiabatic electron affinity": 1.58}}, {"species": "Cl", "name": "chlorine atom", "spins": {"Cl": "doublet", "Cl⁺": "triplet", "Cl⁻": "singlet"}, "in_ωB97M-V_eV": {"adiabatic ionisation energy": 12.99, "adiabatic electron affinity": 3.59}}], "thresholds": [{"bond dissociation energy at 0 K": "TaCl4(OAc) → TaCl3(OAc) + Cl", "eV": {"ωB97M-V": 3.77, "PBE0-D3(BJ)": 3.85, "r²SCAN-D4": 4.04, "B2GP-PLYP-D3(BJ)": 3.99}, "agreement": "They agree on its sign, and span 0.27 eV (7% of ωB97M-V's).", "of_which_eV": {"zero-point": -0.05, "spin–orbit": -0.08}}, {"dissociative ionisation": "e⁻ + TaCl4(OAc) → TaCl3(OAc)⁺ + Cl + 2 e⁻", "eV": {"ωB97M-V": 10.59, "PBE0-D3(BJ)": 10.52, "r²SCAN-D4": 10.58, "B2GP-PLYP-D3(BJ)": 10.58}, "agreement": "They agree on its sign, and span 0.07 eV (1% of ωB97M-V's).", "of_which_eV": {"zero-point": -0.04, "spin–orbit": -0.06}, "dissociation_energy_of_TaCl4(OAc)⁺_into_these_in_ωB97M-V_eV": 0.6}, {"dissociative ionisation": "e⁻ + TaCl4(OAc) → TaCl3(OAc) + Cl⁺ + 2 e⁻", "eV": {"ωB97M-V": 16.76, "PBE0-D3(BJ)": 16.83, "r²SCAN-D4": 17.07, "B2GP-PLYP-D3(BJ)": 16.88}, "agreement": "They agree on its sign, and span 0.31 eV (2% of ωB97M-V's).", "of_which_eV": {"zero-point": -0.05, "spin–orbit": -0.05}, "dissociation_energy_of_TaCl4(OAc)⁺_into_these_in_ωB97M-V_eV": 6.77}, {"dissociative attachment": "e⁻ + TaCl4(OAc) → TaCl3(OAc)⁻ + Cl", "eV": {"ωB97M-V": 2.19, "PBE0-D3(BJ)": 2.38, "r²SCAN-D4": 2.6, "B2GP-PLYP-D3(BJ)": 2.55}, "agreement": "They agree on its sign, and span 0.41 eV (19% of ωB97M-V's).", "of_which_eV": {"zero-point": -0.08, "spin–orbit": -0.09}, "dissociation_energy_of_TaCl4(OAc)⁻_into_these_in_ωB97M-V_eV": 4.68}, {"dissociative attachment": "e⁻ + TaCl4(OAc) → TaCl3(OAc) + Cl⁻", "eV": {"ωB97M-V": 0.19, "PBE0-D3(BJ)": 0.33, "r²SCAN-D4": 0.47, "B2GP-PLYP-D3(BJ)": 0.49}, "agreement": "They agree on its sign, and span 0.30 eV (158% of ωB97M-V's).", "of_which_eV": {"zero-point": -0.05, "spin–orbit": -0.04}, "dissociation_energy_of_TaCl4(OAc)⁻_into_these_in_ωB97M-V_eV": 2.67}, {"ion pair": "e⁻ + TaCl4(OAc) → TaCl3(OAc)⁺ + Cl⁻ + e⁻", "eV": {"ωB97M-V": 7.01, "PBE0-D3(BJ)": 7.01, "r²SCAN-D4": 7.01, "B2GP-PLYP-D3(BJ)": 7.07}, "agreement": "They agree on its sign, and span 0.06 eV (1% of ωB97M-V's).", "of_which_eV": {"zero-point": -0.04, "spin–orbit": -0.02}}]}, {"parts": [{"species": "TaCl4", "name": "tantalum tetrachloride", "spins": {"TaCl4": "doublet", "TaCl4⁺": "singlet", "TaCl4⁻": "triplet"}, "in_ωB97M-V_eV": {"adiabatic ionisation energy": 7.26, "adiabatic electron affinity": 1.92}}, {"species": "OAc", "name": "the neutral radical of the acetato ligand", "spins": {"OAc": "doublet", "OAc⁺": "singlet", "OAc⁻": "singlet"}, "in_ωB97M-V_eV": {"adiabatic ionisation energy, to OAc⁺ (rearranged)": 7.61, "adiabatic electron affinity": 3.23}, "notes": ["OAc⁺ has 1 stretched or broken C–C bond (2.47 Å) and 1 new C–O contact at a bonding distance (1.56 Å).", "In the search's def2-SVP, the lowest form with the neutral's bonds is a triplet 3.3 eV higher, which may not be a minimum."]}], "thresholds": [{"bond dissociation energy at 0 K": "TaCl4(OAc) → TaCl4 + OAc", "eV": {"ωB97M-V": 4.32, "PBE0-D3(BJ)": 4.13, "r²SCAN-D4": 4.13, "B2GP-PLYP-D3(BJ)": 4.45}, "agreement": "They agree on its sign, and span 0.32 eV (7% of ωB97M-V's).", "of_which_eV": {"zero-point": -0.14, "spin–orbit": -0.03}}, {"dissociative ionisation": "e⁻ + TaCl4(OAc) → TaCl4⁺ + OAc + 2 e⁻", "eV": {"ωB97M-V": 11.57, "PBE0-D3(BJ)": 11.26, "r²SCAN-D4": 11.15, "B2GP-PLYP-D3(BJ)": 11.48}, "agreement": "They agree on its sign, and span 0.42 eV (4% of ωB97M-V's).", "of_which_eV": {"zero-point": -0.12, "spin–orbit": -0.01}, "dissociation_energy_of_TaCl4(OAc)⁺_into_these_in_ωB97M-V_eV": 1.58}, {"dissociative ionisation": "e⁻ + TaCl4(OAc) → TaCl4 + OAc⁺ (rearranged) + 2 e⁻", "eV": {"ωB97M-V": 11.92, "PBE0-D3(BJ)": 12.01, "r²SCAN-D4": 12.14, "B2GP-PLYP-D3(BJ)": 12.07}, "agreement": "They agree on its sign, and span 0.22 eV (2% of ωB97M-V's).", "of_which_eV": {"zero-point": -0.05, "spin–orbit": -0.03}, "dissociation_energy_of_TaCl4(OAc)⁺_into_these_in_ωB97M-V_eV": 1.93}, {"dissociative attachment": "e⁻ + TaCl4(OAc) → TaCl4⁻ + OAc", "eV": {"ωB97M-V": 2.39, "PBE0-D3(BJ)": 2.34, "r²SCAN-D4": 2.43, "B2GP-PLYP-D3(BJ)": 2.71}, "agreement": "They agree on its sign, and span 0.37 eV (15% of ωB97M-V's).", "of_which_eV": {"zero-point": -0.17, "spin–orbit": -0.06}, "dissociation_energy_of_TaCl4(OAc)⁻_into_these_in_ωB97M-V_eV": 4.88}, {"dissociative attachment": "e⁻ + TaCl4(OAc) → TaCl4 + OAc⁻", "eV": {"ωB97M-V": 1.09, "PBE0-D3(BJ)": 1.11, "r²SCAN-D4": 1.26, "B2GP-PLYP-D3(BJ)": 1.29}, "agreement": "They agree on its sign, and span 0.20 eV (18% of ωB97M-V's).", "of_which_eV": {"zero-point": -0.11, "spin–orbit": -0.03}, "dissociation_energy_of_TaCl4(OAc)⁻_into_these_in_ωB97M-V_eV": 3.57}, {"ion pair": "e⁻ + TaCl4(OAc) → TaCl4⁺ + OAc⁻ + e⁻", "eV": {"ωB97M-V": 8.34, "PBE0-D3(BJ)": 8.24, "r²SCAN-D4": 8.28, "B2GP-PLYP-D3(BJ)": 8.31}, "agreement": "They agree on its sign, and span 0.10 eV (1% of ωB97M-V's).", "of_which_eV": {"zero-point": -0.08, "spin–orbit": -0.01}}]}], "notes": ["In ωB97M-V the lowest dissociative ionisation here is e⁻ + TaCl4(OAc) → TaCl3(OAc)⁺ + Cl + 2 e⁻, at 10.59 eV. It's the lowest in the other methods too.", "In ωB97M-V the lowest dissociative attachment here is e⁻ + TaCl4(OAc) → TaCl3(OAc) + Cl⁻, at 0.19 eV. It's the lowest in the other methods too."]}, "structures": [{"species": "TaCl4(OAc)", "spin": "singlet", "in_ωB97X-D3(BJ)": {"parts": [{"part": "Ta", "count": 1, "Hirshfeld_charge_e": 0.65}, {"part": "Cl", "count": 2, "distances_Å": {"Ta–Cl": 2.32}, "Hirshfeld_charge_e": -0.17}, {"part": "Cl", "count": 2, "distances_Å": {"Ta–Cl": 2.27}, "Hirshfeld_charge_e": -0.11}, {"part": "OAc", "count": 1, "distances_Å": {"Ta–O": [2.143, 2.146]}, "Hirshfeld_charge_e": -0.1}], "angles_degrees": {"Cl–Ta–Cl": [93, 108, 170], "Cl–Ta–O": [85, 86, 96, 156], "O–Ta–O": [60]}, "zero_point_energy_eV": 1.564, "atoms_Å": "Ta 0.000 0.000 0.000; Cl 0.106 2.261 0.510; Cl 0.186 0.378 -2.231; Cl -0.454 -2.253 -0.300; Cl 2.078 -0.402 0.820; O -1.009 -0.210 1.882; C -2.140 0.040 1.356; C -3.390 0.114 2.156; O -2.126 0.252 0.100; H -4.242 -0.178 1.545; H -3.523 1.156 2.464; H -3.303 -0.506 3.046"}}, {"species": "TaCl4(OAc)⁺", "spin": "doublet", "⟨S²⟩_in_ωB97M-V": 0.76, "starts_relaxed": {"by the learned potential": 24, "by DFT": 3}, "in_ωB97X-D3(BJ)": {"parts": [{"part": "Ta", "count": 1, "Hirshfeld_charge_e": 0.71, "Hirshfeld_spin": 0.0}, {"part": "Cl", "count": 2, "distances_Å": {"Ta–Cl": 2.227}, "Hirshfeld_charge_e": 0.01, "Hirshfeld_spin": 0.0}, {"part": "Cl", "count": 1, "distances_Å": {"Ta–Cl": 2.467}, "Hirshfeld_charge_e": 0.09, "Hirshfeld_spin": 0.55}, {"part": "Cl", "count": 1, "distances_Å": {"Ta–Cl": 2.369}, "Hirshfeld_charge_e": 0.1, "Hirshfeld_spin": 0.45}, {"part": "OAc", "count": 1, "distances_Å": {"Ta–O": [2.025, 2.136]}, "Hirshfeld_charge_e": 0.08, "Hirshfeld_spin": 0.0}], "angles_degrees": {"Cl–Ta–Cl": [64, 93, 94, 101, 109, 157], "Cl–Ta–O": [84, 91, 92, 93, 106, 147, 154], "O–Ta–O": [62]}, "zero_point_energy_eV": 1.555, "atoms_Å": "Ta 0.000 0.000 0.000; Cl 0.576 2.101 0.460; Cl 0.334 -0.044 -2.198; Cl 0.052 -2.460 0.184; Cl 1.886 -0.932 1.091; O -2.013 -0.001 -0.215; C -2.254 -0.052 1.068; C -3.625 -0.041 1.603; O -1.199 -0.115 1.765; H -4.165 0.810 1.180; H -3.610 -0.001 2.690; H -4.131 -0.948 1.259"}}, {"species": "TaCl4(OAc)⁻", "spin": "doublet", "⟨S²⟩_in_ωB97M-V": 0.75, "starts_relaxed": {"by the learned potential": 24, "by DFT": 2}, "in_ωB97X-D3(BJ)": {"parts": [{"part": "Ta", "count": 1, "Hirshfeld_charge_e": 0.45, "Hirshfeld_spin": 0.77}, {"part": "Cl", "count": 2, "distances_Å": {"Ta–Cl": 2.417}, "Hirshfeld_charge_e": -0.34, "Hirshfeld_spin": 0.06}, {"part": "Cl", "count": 2, "distances_Å": {"Ta–Cl": 2.341}, "Hirshfeld_charge_e": -0.25, "Hirshfeld_spin": 0.02}, {"part": "OAc", "count": 1, "distances_Å": {"Ta–O": [2.177, 2.178]}, "Hirshfeld_charge_e": -0.27, "Hirshfeld_spin": 0.06}], "angles_degrees": {"Cl–Ta–Cl": [92, 115, 174], "Cl–Ta–O": [87, 88, 93, 152], "O–Ta–O": [60]}, "zero_point_energy_eV": 1.539, "atoms_Å": "Ta 0.000 0.000 0.000; Cl 0.173 2.364 0.471; Cl 0.060 0.386 -2.308; Cl -0.392 -2.358 -0.338; Cl 2.083 -0.416 0.982; O -1.049 -0.188 1.899; C -2.163 0.051 1.347; C -3.427 0.129 2.148; O -2.161 0.249 0.097; H -4.284 -0.109 1.519; H -3.533 1.153 2.517; H -3.369 -0.546 3.001"}}], "notes_on_the_results": {"doubts": ["The singlet of TaCl3(OAc)⁻ lies too close to its triplet to be sure of its spin.", "The singlet of TaCl4⁻ lies too close to its triplet to be sure of its spin."]}, "run_times": ["ωB97X-D3(BJ) relaxations of a neutral species, with its vibrations, and its single points in four functionals and with spin–orbit coupling, and its ions at that structure, its Hartree–Fock orbitals and its dipole in small fields, in PySCF, 3 runs (5 to 12 atoms): 790 to 2,674 s each on 8 vCPUs (AMD EPYC).", "search over the ions' shapes, conformers and spins, with the learned potential OrbMol-v2, 4 runs (5 to 12 atoms): 27 to 85 s each on 4 vCPUs (AMD EPYC).", "ωB97X-D3(BJ) relaxations of a cation, with its vibrations, and its single points in four functionals and with spin–orbit coupling, in PySCF, 3 runs (5 to 12 atoms): 286 to 3,687 s each on 8 vCPUs (AMD EPYC).", "ωB97X-D3(BJ) relaxations of an anion, with its vibrations, and its single points in four functionals and with spin–orbit coupling, in PySCF, 3 runs (5 to 12 atoms): 1,325 to 3,664 s each on 8 vCPUs (AMD EPYC).", "search over shapes, conformers and spins, with the learned potential OrbMol-v2 (11 atoms): 36 s on 4 vCPUs (AMD EPYC).", "ωB97X-D3(BJ) relaxations of a neutral species, with its vibrations, and its single points in four functionals and with spin–orbit coupling, and its ions at that structure, its Hartree–Fock orbitals and its dipole in small fields, in PySCF, 2 runs (1 to 7 atoms): 20 to 346 s each on 4 vCPUs (AMD EPYC).", "ωB97X-D3(BJ) relaxations of a cation, with its vibrations, and its single points in four functionals and with spin–orbit coupling, in PySCF, 2 runs (1 to 7 atoms): 14 to 206 s each on 4 vCPUs (AMD EPYC).", "ωB97X-D3(BJ) relaxations of an anion, with its vibrations, and its single points in four functionals and with spin–orbit coupling, in PySCF, 2 runs (1 to 7 atoms): 13 to 265 s each on 4 vCPUs (AMD EPYC)."]}